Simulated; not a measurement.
{"formula": "InB3O6", "space_group": "Ibam", "property": "relaxed structure and formation energy", "method": {"name": "r²SCAN", "program": "dft", "known_error": "On oxides and halides in our tests, it missed measured formation enthalpies by 0.07 eV per atom and volumes by 1% on average. Its competing phases and elements may have used any of our builds. Put on one zero, their energies agreed within 0.13 meV per atom in nine of ten, but about one magnetic run in fifty ended in another state."}, "notes": ["A learned potential took the relaxation's first steps, and DFT finished it. No distortion of lower symmetry was looked for, except any that an order of spins or orbitals brings, so the crystal may be unstable against one.", "The hull is built from a list of measured and predicted phases of these elements, in the same method. Most of those were relaxed by a learned potential and then loosely by DFT, which in a few left the potential's cell as it was.", "A label such as B1 counts that element's sites, in the structure's order.", "Our list of phases has no other structure of this formula, so none was compared.", "The gap in r²SCAN is typically 20 to 30% too narrow, by our tests."], "structure": {"cell": {"a": 5.938, "b": 8.257, "c": 7.543}, "sites": [["In", "4a", 0, 0, 0.25], ["B", "4b", 0.5, 0, 0.25], ["B", "8j", 0.1275, 0.3094, 0], ["O", "8j", 0.0741, 0.1517, 0], ["O", "16k", 0.158, 0.396, 0.1551]], "relaxed_in": "r²SCAN", "before_relaxation": {"source": "a calculated one from the Alexandria database", "space_group": "Ibam", "cell": {"a": 6.053, "b": 8.323, "c": 7.621}, "sites": [["In", "4a", 0, 0, 0.25], ["B", "4b", 0.5, 0, 0.25], ["B", "8j", 0.1253, 0.3105, 0], ["O", "8j", 0.0708, 0.153, 0], ["O", "16k", 0.1561, 0.3964, 0.1549]]}}, "values": {"formation_energy_eV_per_atom": -2.324, "energy_above_hull_meV_per_atom": 91, "cohesive_energy_eV_per_atom": 6.13, "band_gap_eV": 3.07, "gap_is_direct": false, "least_direct_gap_eV": 3.49, "density_g_per_cm3": 4.37, "volume_Å3_per_atom": 9.25, "magnetic_order": "none", "dimensions_of_bonding": 3, "is_polar": false, "nearest_neighbours_Å": {"B–O": 1.34, "In–O": 2.31}, "neighbours": {"In": "8 O (4 at 2.31 and 4 at 2.32 Å)", "B1": "4 O at 1.46 Å", "B2": "3 O (1 at 1.34 and 2 at 1.38 Å)", "O1": "1 B at 1.34 Å and 2 In at 2.31 Å", "O2": "2 B at 1.38 and 1.46 Å (129° apart) and 1 In at 2.32 Å"}, "shortest_distances_of_other_pairs_Å": {"In–In": 3.77}, "lowest_mixture_of_other_formulas": [{"formula": "B2O3", "space_group": "P3_121", "share_of_atoms": 0.5, "formation_energy_eV_per_atom": -2.544, "structure_is_from": "the Materials Project"}, {"formula": "InBO3", "space_group": "R-3c", "share_of_atoms": 0.5, "formation_energy_eV_per_atom": -2.287, "structure_is_from": "the Materials Project"}], "energy_above_that_mixture_meV_per_atom": 91}, "notes_on_the_results": {"notes": ["Through its 8 O, In shares edges with 2 In and 2 B, and corners with 8 B. Through its 4 O, B1 shares edges with 2 In, and corners with 4 B (B–O–B 129°). Through its 3 O, B2 shares corners with 4 In and 2 B (B–O–B 129°).", "The formation energy is relative to tetragonal In, α-rhombohedral B and O₂ molecules.", "No moments survive from a start with parallel spins.", "The band gap is indirect, from the zone-boundary point k = (0, 1, 0) to Γ. The least direct gap lies at Γ. Here k is in the reciprocal axes of the conventional cell."]}, "run_times": {"relaxation_and_ground_state": ["The learned potential PET-MAD, first guess at the structure, which DFT may not use (20 atoms): 12 s on 4 vCPUs (Intel Xeon).", "r²SCAN single point, 2 runs (20 atoms): 8 s (45 k-points, spin-polarised) and 13 s (256 k-points) on 4 vCPUs (AMD EPYC).", "r²SCAN relaxation (20 atoms, 45 k-points, 7 steps): 10 s on 4 vCPUs (AMD EPYC).", "r²SCAN single point with band energies (20 atoms, 45 k-points, bands at 70 k-points): 7 s on 16 vCPUs (AMD EPYC).", "r²SCAN single point with band energies (20 atoms, 45 k-points, bands at 8 k-points): 6 s on 4 vCPUs (AMD EPYC).", "Together these used 5.1 vCPU-minutes."]}}